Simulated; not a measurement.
{"formula": "Y2CuZn2", "space_group": "C2/m", "property": "surface energy and work function", "of": {"face": "(0 0 1)", "termination": "Zn, with Cu at 0.82 Å beneath it as cut"}, "method": {"name": "r²SCAN on a slab", "program": "dft", "known_error": "In our r²SCAN tests, work functions were 0.2 eV too low on average and up to 0.7 (37 faces of 16 crystals), and five elements' mean surface energies within 21% of measurement; compounds' are untested."}, "notes": ["The surface stress is rough: in our test on one face of a metal, it went from 0.8 to 1.9 N/m with the mesh and the thickness.", "The slab is bare and stoichiometric. A learned potential (PET-OMat) chose its cut and starting positions, from which r²SCAN relaxed it. A reconstruction may have been missed, and no other thickness was tried."], "values": {"surface_energy_J_per_m2": 1.21, "work_function_eV": 4.15, "tensile_surface_stress_averaged_over_directions_N_per_m": 0.8, "outer_atoms_move_out_from_slab_middle_A": {"Zn": -0.17}}, "structure": {"cell": {"a": 9.867, "b": 4.417, "c": 10.554, "beta": 116.75}, "sites": [["Y", "4i", 0.0163, 0, 0.336], ["Y", "4i", 0.2, 0, 0.112], ["Cu", "4i", 0.2733, 0, 0.651], ["Zn", "4i", 0.3547, 0, 0.4364], ["Zn", "4i", 0.4963, 0, 0.1166]], "relaxed_in": "r²SCAN", "starting_structure": "a calculated one from the Alexandria database", "slab": {"atoms": 20, "thickness_A": 18.8, "surface_cell": {"a": 4.42, "b": 5.41, "gamma": 65.9}}}, "ground_state": {"method": "r²SCAN", "program": "dft", "energy_above_hull_meV_per_atom": 28, "magnetic_order": "none"}, "notes_on_the_results": {"notes": ["The cut breaks 18.4 Y–Zn (3.08 Å), 9.2 Cu–Zn (2.72 Å), 9.2 Y–Cu (3.15 Å), 4.6 Y–Y (3.62 Å) and 4.6 Zn–Zn (2.56 Å) bonds per nm², for the two new faces together."]}, "run_times": {"this_property": ["The learned potential PET-OMat, first guess at the structure, which DFT may not use (10 atoms): 8 s on 4 vCPUs (AMD EPYC).", "The learned potential PET-OMat, screening and relaxations of candidate slabs, 3 runs (at most 112 atoms): from 33 s (1 face) to 4.0 min (14 faces) on 16 vCPUs (AMD EPYC), summing to 5.1 min.", "r²SCAN relaxation in a fixed cell, 3 runs (cell with vacuum, 5 steps): from 36 s (50 atoms, 16 k-points) to 38 s (20 atoms, 81 k-points) on 16 vCPUs, summing to 1.9 min.", "r²SCAN single point, 6 runs: from 13 s (10 atoms, 1,080 k-points) to 53 s (50 atoms, 36 k-points, cell with vacuum) on 16 vCPUs, summing to 3.6 min.", "Together these used 2.8 vCPU-hours.", "These runs were for 3 cuts of its faces together."]}}